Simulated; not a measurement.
{"formula": "AgCdInSe3", "space_group": "Cm", "property": "point defect", "of": {"defect": "Sn on In's site"}, "method": {"name": "HSE06 supercell at one k-point, with the atoms held where r²SCAN+rVV10 left them after a search in PBEsol, and corrected for its size", "program": "VASP 6.6.1, with our DFT code for the band gap and the permittivities, and pydefect 0.10.1 for the correction", "known_error": "Twenty donors' levels were 0.13 eV from measured ones on average, but the eight deeper than 0.1 eV were 0.3 off and the worst 1.2."}, "notes": ["Charges from +1 to −1 were calculated, in a supercell of 48 atoms whose images lie 10.5 Å apart. There, at one mean-value k-point, away from Γ, VASP relaxed nine defect structures with PBEsol, and then, with r²SCAN+rVV10, the best at each charge that the defect held. A relaxation stops, often at its first step in the second functional, once it is predicted to gain under 4 meV more in the first or 8 meV in the second, and that gain is counted. One that runs out of steps may have up to 50 meV left. The size correction (after Kumagai and Oba) uses a static permittivity of 10.0 to 11.1 by axis, from our DFT code's perturbation theory with r²SCAN. That functional gives this crystal a direct gap of only 0.22 eV, so the permittivity is a rough one, from a coarse k-mesh that avoids the points of high symmetry.", "A shallow level's depth isn't the hybrid's own, since the model takes its mass and permittivity from the study in r²SCAN.", "The remaining notes are on the crystal's structure and ground state.", "r²SCAN+rVV10 puts Cu's and Ag's filled d levels too high, so such a compound's gap is typically 0.6 to 1.1 eV too narrow, and can close."], "caution": "Some of these results are doubtful; see the notes after them.", "structure": {"cell": {"a": 14.222, "b": 4.262, "c": 6.125, "beta": 115.62}, "sites": [["Ag", "2a", 0, 0, 0], ["Cd", "2a", 0.3344, 0, 0.3319], ["In", "2a", 0.6626, 0, 0.6458], ["Se", "2a", 0.1652, 0, 0.9042], ["Se", "2a", 0.4988, 0, 0.2459], ["Se", "2a", 0.831, 0, 0.5826]], "relaxed_in": "r²SCAN+rVV10", "starting_structure": "a calculated one, made by putting other elements into a structure from the Materials Project or the Crystallography Open Database and relaxing it with the learned potential PET-OMat"}, "values": {"host_band_gap_eV": 0.74, "stable_charges": [1, 0], "transition_levels": [{"charges": "+1/0", "above_valence_band_eV": 0.73, "below_conduction_band_eV": 0.01, "kind": "shallow donor"}]}, "ground_state": {"method": "r²SCAN+rVV10", "program": "our DFT code", "energy_above_hull_meV_per_atom": 14, "magnetic_order": "none"}, "notes_on_the_results": {"notes": ["VASP then ran HSE06 on two of the defect's structures and on the perfect cell, with the atoms held. Those are the states that were stable in r²SCAN or might become so, and the hybrid hasn't tested any other charge. The valence-band top is the perfect cell's highest level, moved by r²SCAN's step from its k-point to the true top, and the gap of 0.7 eV is HSE06's by our DFT code.", "As the Fermi level rises through the gap, the defect's charge goes from +1 to 0. (+1/0) is shallow: no deeper state of its electron was found, and a hydrogen-like model with a calculated band mass of 0.09 free-electron masses binds it by roughly 0.011 eV. No negative state was found to be stable in the gap.", "Counting from the valence-band top, the study from r²SCAN+rVV10's energies, in the same gap, has (+1/0) shallow, about 0.011 eV from the conduction-band bottom by a hydrogen-like model.", "At a charge of +1, it has 4 Se at 2.52 to 2.62 Å, where In had 4 Se at 2.55 to 2.65 Å.", "With so narrow a gap in r²SCAN the bands are far from parabolic, so the band mass is rough, and so is a shallow level's depth. Only the nearest neighbours are listed, so longer bonds may be left out."]}, "run_times": {"this_property": ["Our DFT code, r²SCAN single point, 2 runs (6 atoms): 9 s (60 k-points) and 12 s (243 k-points) on 4 vCPUs.", "Our DFT code, r²SCAN single point with band energies, 4 runs (6 atoms, 135 k-points): from 10 s (bands at 5 k-points) to 32 s (bands at 205 k-points) on 4 vCPUs, summing to 80 s.", "Our DFT code, HSE06 single point with band energies, 2 runs (6 atoms, 135 k-points): 2.5 min (bands at 1 k-point) and 3.6 min (bands at 5 k-points) on 16 vCPUs (AMD EPYC).", "Our DFT code, HSE06 single point (6 atoms, 135 k-points): 2.6 min on 16 vCPUs (AMD EPYC).", "Our DFT code, r²SCAN DFPT permittivity and Born charges with their ground state (6 atoms, 48 k-points): 3.6 min on 4 vCPUs (AMD EPYC).", "Our DFT code, r²SCAN DFPT Γ-point phonons with their ground state (6 atoms, 48 k-points): 4.3 min on 16 vCPUs (AMD EPYC).", "pydefect, finite-size charge corrections, 15 runs: 2 to 3 s each on 4 vCPUs, summing to 35 s.", "Its runs, timed or not, include those on the perfect crystal, and the semilocal search for the defect's structures."]}}